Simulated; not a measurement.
{"formula": "BaSrAl4O8", "space_group": "Imm2", "property": "Pockels effect", "method": {"name": "r²SCAN perturbation theory for χ⁽²⁾, the Raman tensors, the Born charges and the vibrations at Γ, in a clamped cell at 0 K and at low optical frequency", "program": "The DFT code for χ⁽²⁾, the Raman tensors and the refractive indices for the vibrations, the Born charges and the clamped permittivity for the crystal's structure, with our own scripts for combining those by Veithen, Gonze and Ghosez's formula", "known_error": "In our tests on ten bulk crystals with gaps over 1.5 eV in r²SCAN, a main entry was typically 16% from the measured one and 0.6 to 1.3 times it, but three or four times off against films of AlN and GaN, and other entries were rougher."}, "notes": ["r is in Voigt's notation, with x, y and z along a, b and c. Symmetry gives the entries that aren't listed, and all change sign in the inverted crystal.", "Each largest value is over all polarisations of the light and directions of the field. The field's sense, which isn't given, is the one that makes r positive, and its parts' signs follow that.", "A field E changes the refractive index n by −n³rE/2.", "A direction in square brackets is a lattice vector's.", "The remaining notes are on the crystal's structure and ground state.", "The gap in r²SCAN is typically 20 to 30% too narrow, by our tests."], "structure": {"cell": {"a": 8.35, "b": 9.113, "c": 5.086}, "sites": [["Ba", "2a", 0, 0, 0], ["Sr", "2b", 0, 0.5, 0.45], ["Al", "8e", 0.203, 0.3329, 0.9679], ["O", "4c", 0.2134, 0, 0.5761], ["O", "4d", 0, 0.3289, 0.052], ["O", "8e", 0.217, 0.3227, 0.623]], "relaxed_in": "r²SCAN", "starting_structure": "a calculated one, made by putting other elements into a structure from the Materials Project or the Crystallography Open Database and relaxing it with the learned potential PET-OMat"}, "values": {"largest_r_pm_per_V": 0.83, "largest_n3r_pm_per_V": 4.05, "largest_n3r_over_the_permittivity_along_the_field_pm_per_V": 0.42, "of_the_largest_r": {"light_polarised": "at θ = 52° from z and φ = 0° from x", "field": "along [101]", "electrons_part_pm_per_V": 0.18, "ions_part_pm_per_V": 0.65, "clamped_permittivity_along_the_field": 10.2, "vibrations_that_give_most": [{"frequency_cm-1": 135, "part_pm_per_V": 0.34, "kinetic_energy": "66% on Sr and 25% on O"}, {"frequency_cm-1": 137, "part_pm_per_V": 0.33, "kinetic_energy": "52% on O and 41% on Sr"}, {"frequency_cm-1": 443, "part_pm_per_V": -0.19, "kinetic_energy": "82% on O and 17% on Al"}]}, "of_the_largest_n3r_over_the_permittivity": {"light_polarised": "at θ = 46° from z and φ = 90° from x", "field": "at θ = 77° from z and φ = 90° from x", "refractive_index": 1.7, "r_pm_per_V": 0.8, "electrons_part_pm_per_V": 0.29, "ions_part_pm_per_V": 0.51, "clamped_permittivity_along_the_field": 9.38, "vibrations_that_give_most": [{"frequency_cm-1": 153, "part_pm_per_V": 0.48, "kinetic_energy": "40% on Sr, 39% on O and 15% on Al"}, {"frequency_cm-1": 95, "part_pm_per_V": 0.16, "kinetic_energy": "63% on Ba and 23% on Sr"}]}, "r_pm_per_V": {"r42": -0.78, "r51": -0.73, "r13": -0.65, "r23": -0.29, "r33": -0.07}, "electrons_parts_pm_per_V": {"r42": -0.3, "r51": -0.22, "r13": -0.22, "r23": -0.3, "r33": 0.37}, "ions_parts_pm_per_V": {"r42": -0.47, "r51": -0.51, "r13": -0.43, "r23": 0.0, "r33": -0.44}, "refractive_indices_for_light_polarised": {"along a": 1.696, "along b": 1.708, "along c": 1.691}}, "ground_state": {"method": "r²SCAN", "program": "dft", "energy_above_hull_meV_per_atom": 0, "magnetic_order": "none"}, "notes_on_the_results": {"notes": ["The electrons' response keeps r²SCAN's own gap, which is about 5.2 eV on its k-mesh, though a mesh can miss the band edges. The cell is clamped, as above its acoustic resonances, so the part that a piezoelectric strain adds is left out.", "The product n³r is largest for about the same light and field as r.", "The structure was relaxed with older ones. The vibrations and the Born charges have the older ones too."]}, "run_times": {"this_property": ["r²SCAN DFPT Γ-point phonons, permittivity and Born charges with their ground state (14 atoms, 45 k-points, further k-points of its own for the field's response): 22 s on 16 vCPUs (AMD EPYC).", "r²SCAN DFPT Raman tensors and χ⁽²⁾ with their ground state (14 atoms, 3×3×3 k-mesh, further k-points of its own for the field's response): 78 s on 16 vCPUs (Intel Xeon).", "Together these used 27 vCPU-minutes."]}}